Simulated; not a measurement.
{"formula": "Sr4Al6CrO16", "space_group": "I-4m2", "property": "effective masses", "method": {"name": "r²SCAN without spin–orbit coupling or phonons, as the bare bands' conductivity masses, averaged over each edge's carriers at 300 K", "program": "The DFT code and BoltzTraP2 26.3.1"}, "notes": ["A carrier's mass is the harmonic mean over directions.", "The distance to the next band is the least at one k-point, among the states within 0.1 eV of the edge.", "A density-of-states mass gives the effective density of states at 300 K, and can lie under the conductivity mass where a band isn't parabolic.", "The remaining notes are on the crystal's structure and ground state.", "In a chromate or an alkali metal's vanadate, the gap in r²SCAN can be too wide, as four were by 15 to 23% in our tests."], "caution": "Some of these results are doubtful; see the notes after them.", "structure": {"cell": {"a": 9.402, "c": 9.552}, "sites": [["Sr", "8g", 0.2435, 0.2435, 0], ["Al", "2a", 0, 0, 0], ["Al", "2b", 0, 0, 0.5], ["Al", "8i", 0.2485, 0, 0.2532], ["Cr", "2c", 0, 0.5, 0.25], ["O", "8h", 0.3388, 0.8388, 0.25], ["O", "8i", 0.1553, 0, 0.0966], ["O", "8i", 0.1635, 0, 0.4145], ["O", "8i", 0.3572, 0, 0.8507]], "relaxed_in": "r²SCAN", "starting_structure": "a calculated one from the Materials Project"}, "values": {"electron_mass_mₑ": 11, "electron_masses_by_direction_mₑ": {"in the ab plane": 11, "along c": 9.5}, "electron_density_of_states_mass_mₑ": 6.5, "effective_density_of_conduction_states_at_300_K_per_cm3": 4.1e+20, "conduction_bottom_at": "Γ", "distance_to_the_next_conduction_band_eV": 0.12, "hole_mass_mₑ": 2.0, "hole_masses_by_direction_mₑ": {"in the ab plane": 2.0, "along c": 1.9}, "hole_density_of_states_mass_mₑ": 1.8, "effective_density_of_valence_states_at_300_K_per_cm3": 6.3e+19, "valence_top_at": "Γ", "distance_to_the_next_valence_band_eV": 0.38}, "ground_state": {"method": "r²SCAN", "program": "dft", "energy_above_hull_meV_per_atom": 8, "magnetic_order": "none"}, "notes_on_the_results": {"notes": ["The remaining notes are on the crystal's structure and ground state.", "The crystal lies 8 meV per atom above another structure of this formula, in space group Pna2_1."], "on_the_method": {"known_error": "We have no test on bands as narrow as its electrons', whose masses depend strongly on the functional, and whose real carriers often hop as small polarons, while in our tests the holes' masses of nine semiconductors were 13% off HSE06's."}}, "run_times": {"this_property": ["r²SCAN single point with band energies, 5 runs (27 atoms, 3×3×3 k-mesh): from 11 s (bands at 18 k-points) to 59 s (bands at 320 k-points) on 16 vCPUs (AMD EPYC), summing to 2.5 min.", "BoltzTraP2, band interpolation and Boltzmann transport (27 atoms, 5 bands, 127 irreducible k-points): 4 s on 4 vCPUs (AMD EPYC).", "Together these used 41 vCPU-minutes."]}}